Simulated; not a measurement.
{"formula": "TbPdGa", "space_group": "Pnma", "property": "phonon-limited electrical resistivity", "method": {"name": "Harmonic phonons and their coupling to the electrons by linear response in r²SCAN, without spin–orbit coupling, and then the Boltzmann equation, whose result our own script scales to the converged plasma energy", "program": "our DFT code", "known_error": "In our tests it gave 0.35 to 1.6 times the measured resistivities of 37 compounds, and typically 0.85 times, but no crystal in those tests has 4f moments."}, "notes": ["The mesh of phonons stands for a supercell 12 Å wide. The electrons' smearing of 0.4 eV, with which the phonons were calculated, can hide a weak charge-density wave. For the sums over the Fermi surface, the phonons and their coupling were interpolated onto a much denser mesh.", "The resistivity that is given without an axis is the inverse of the conductivity's mean over directions, the mean free path is a mean too, and the plasma energy a root mean square.", "The mean free path isn't scaled to the converged plasma energy, and its convergence with the mesh for the Fermi surface wasn't checked. With an eighth of the points on the mesh for the Fermi surface, the resistivity comes out within 1%, and the wire's differs by under 1%. The full mesh's density of states is within 3% of the converged one. The phonons' own mesh wasn't refined. At q = (0, 0, 0.5), q = (0, 0.5, 0.5), q = (0.5, 0, 0.5) and q = (0.5, 0.5, 0.5) in the reciprocal axes of the cell that is given, where a distortion would double the primitive cell, the phonons are merely interpolated, so an instability there could be missed.", "The 4f moments of Tb, which would scatter the carriers too, are left out.", "In our tests on 20 superconductors, λ in r²SCAN was typically 1.5 times the value inferred from experiment.", "The remaining notes are on the crystal's structure and ground state.", "Tb is calculated as trivalent, with its 4f electrons held in the core, so their moment and levels are left out. Its PAW file is pslibrary's, regenerated with an added f projector that was set by agreement with VASP."], "caution": "The crystal's structure or ground state is in some doubt; see the notes after the results.", "values": {"resistivity_300K_microohm_cm": 48, "resistivity_by_axis_300K_microohm_cm": {"a": 41, "b": 41, "c": 72}, "resistivity_rise_300K_percent_per_K": 0.34, "resistivity_77K_microohm_cm": 9.9, "resistivity_of_8nm_wire_along_best_of_three_axes_300K_microohm_cm": 54, "current_weighted_mean_free_path_300K_nm": 3.8, "drude_lifetime_300K_fs": 7.2, "electronic_thermal_conductivity_by_wiedemann_franz_300K_W_per_m_K": 15, "plasma_energy_eV": 3.8, "plasma_energy_by_axis_eV": {"a": 4.0, "b": 4.1, "c": 3.1}, "root_mean_square_fermi_speed_1e6_m_per_s": 0.45, "states_of_both_spins_at_fermi_level_per_eV_per_atom": 0.53, "electron_phonon_coupling_lambda": 0.57, "transport_electron_phonon_coupling": 0.57, "phonon_energy_below_which_half_of_the_transport_coupling_lies_meV": 9.6, "phonon_energy_below_which_half_of_the_resistivity_at_77K_lies_meV": 8.9}, "structure": {"cell": {"a": 6.971, "b": 4.464, "c": 7.555}, "sites": [["Tb", "4c", 0.0182, 0.25, 0.1997], ["Pd", "4c", 0.2865, 0.25, 0.9067], ["Ga", "4c", 0.1785, 0.25, 0.5783]], "relaxed_in": "r²SCAN", "starting_structure": "a calculated one from the Materials Project"}, "ground_state": {"method": "r²SCAN", "program": "our DFT code", "energy_above_hull_meV_per_atom": 0, "magnetic_order_without_4f_moments": "none"}, "notes_on_the_results": {"notes": ["In μΩ cm, the resistivity is 1207 times the transport coupling, λ_tr, over the square of the plasma energy in eV, times 0.98 for how fully 300 K excites the phonons, and times 1.00 for the rest: the current favours the states that scatter least, and the bands change within kT of the Fermi level. The rise with temperature and the value at 77 K are by Ziman's formula, which at 77 K lay 10 to 80% above the full Boltzmann equation in our tests.", "The wire is a square one along a, the best of three directions at right angles, whose walls scatter every electron diffusely. Wires in other directions may differ: in our two tests on cubic metals, they gave up to 7% more in NiAl, and about twice as much in ReO₃.", "The remaining notes are on the crystal's structure and ground state.", "Learned potentials relaxed some other structures of this formula and put them higher, and DFT didn't calculate them, so one may still be lower."]}, "run_times": {"this_property": ["Our DFT code, r²SCAN single point (12 atoms, 54 k-points): 9 s on 4 vCPUs (Intel Xeon).", "Our DFT code, r²SCAN single point (12 atoms, 400 k-points): 15 s on 16 vCPUs (Intel Xeon).", "Our DFT code, r²SCAN relaxation (12 atoms, 168 k-points, 2 steps): 8 s on 16 vCPUs (AMD EPYC).", "Our DFT code, r²SCAN DFPT electron–phonon coupling with its ground state, Boltzmann resistivity and Eliashberg equations (12 atoms, 216 k-points, 8-point q-mesh, 4,096-point fine k- and q-mesh): 79 min on 60 vCPUs (Intel Xeon).", "Together these used 79 vCPU-hours."]}}